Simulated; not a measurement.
{"title": "Pt dissolved in RhAl", "series": ["Guests in RhAl, on the Al site", "Guests in RhAl, on the Rh site", "Pt in intermetallic compounds, on a host atom's site"], "method": "Plane-wave PAW DFT in our DFT code, in a neutral periodic cell of the ideal crystal, of fixed size, at 0 K, with no zero-point energy or spin–orbit coupling. The learned potential PET-OMat-S 1.0 proposed starting structures, and gives none of the values. r²SCAN relaxed them with quicker settings: a 2×2×2 k-mesh, a smearing of 0.2 eV, coarser grids, larger cores for a host's late metals, and plane waves that fade out around 390 eV. r²SCAN's energies are single points at those structures, on a 8×8×8 mesh (interpolated from a coarser one) with that cutoff at 570 eV and a search for lower electronic and magnetic states, and are extrapolated from a smearing of 0.1 eV to none. PBEsol, RPBE and optB86b-vdW gave single points on the coarse mesh, with spin only where r²SCAN has moments and with those structures stretched to each one's own lattice, and take r²SCAN's correction for the mesh.", "definitions": "A solution energy is that of putting one guest atom in the crystal, and is positive where that costs energy. The guest comes from face-centred cubic Pt. A removed host atom goes to a reservoir at either of two limits. Each is where the host meets that pure element (face-centred cubic Rh; face-centred cubic Al) or, if that comes first, where the other element's vacancies cost nothing. Each method has its own limits, which are named as in r²SCAN. These are outer bounds, which ignore antisites, the host's other compounds and any that the guest would form. A relaxation volume is by how much the defect would swell a free crystal, from the cell's pressure. The strain energy is roughly what that swelling would take off the solution energy, and hasn't been taken off. A route's highest saddle includes the making of any vacancy, and so is its activation energy in equilibrium, along its easiest direction. Routes and sites that aren't listed aren't compared, and may be lower.", "known_errors": "These solution energies haven't been checked against measurements. In compounds, activation energies were on average 51% off the measured ones, and 9 of 10 were too high. That misses our mark for the values. In tests, a final mesh 1.6 times as dense moved 9 solution energies by 0.03 eV on average (0.9% of their size, and 0.06 eV at most). Cells of twice the size moved 15 solution energies by 0.05 eV on average (1.4% of their size, and 0.19 eV at most). VASP in our DFT code's place moved 9 solution energies by 0.01 eV on average (0.3% of their size, and 0.03 eV at most).", "doubts": ["Some of these results are doubtful; see the notes after them."], "host": {"name": "RhAl", "structure": "CsCl type", "space_group": "Pm-3m (221)", "r²SCAN lattice constants, Å": [2.979, 2.979, 2.979], "r²SCAN bulk modulus, GPa": 213, "supercell": "108 sites, at least 12.64 Å from their images", "formation energy, eV per atom": {"r²SCAN": -1.16, "PBEsol": -1.09, "RPBE": -1.06, "optB86b-vdW": -1.07}, "r²SCAN mean Bader charges, e": {"Rh": -2.14, "Al": 2.14}, "r²SCAN chemical potentials, in eV from the pure elements'": {"Rh-rich (where Al vacancies cost nothing)": {"Rh": -0.2, "Al": -2.13}, "Al-rich (where Rh vacancies cost nothing)": {"Rh": -1.99, "Al": -0.34}}}, "sites": {"on the Rh site": {"solution energy, eV": {"against pure Rh": {"r²SCAN": 0.56, "PBEsol": 0.5, "RPBE": 0.5, "optB86b-vdW": 0.51}, "Rh-rich (where Al vacancies cost nothing)": {"r²SCAN": 0.36, "PBEsol": 0.5, "RPBE": 0.26, "optB86b-vdW": 0.39}, "Al-rich (where Rh vacancies cost nothing)": {"r²SCAN": -1.43, "PBEsol": -1.43, "RPBE": -1.33, "optB86b-vdW": -1.34}}, "agreement": "r²SCAN, PBEsol, RPBE and optB86b-vdW put its value against pure Rh from 0.50 to 0.56 eV, a spread of 11% of r²SCAN's value.", "in r²SCAN": {"guest's nearest atoms' distances, Å": {"Al": [2.61, 2.61, 2.61, 2.61, 2.61, 2.61, 2.61, 2.61], "Rh": [2.97, 2.97, 2.97, 2.97, 2.97, 2.97]}, "guest's Bader charge, e": -2.43, "guest's Bader volume, Å³": 23.8, "guest's moment, μB": 0.0, "relaxation volume, Å³": 2.3, "those distances in the perfect crystal, Å": {"Al": [2.58, 2.58, 2.58, 2.58, 2.58, 2.58, 2.58, 2.58], "Rh": [2.98, 2.98, 2.98, 2.98, 2.98, 2.98]}, "guest's distance from the site, Å": 0.0, "largest move of a host atom, Å": 0.03, "strain energy of the fixed cell, eV": 0.0, "atoms around the guest (x y z from it, Å)": "Al -1.51 -1.51 1.51; Al -1.51 -1.51 -1.51; Al 1.51 -1.51 1.51; Al -1.51 1.51 1.51; Al -1.51 1.51 -1.51; Al 1.51 -1.51 -1.51; Al 1.51 1.51 -1.51; Al 1.51 1.51 1.51; Rh 0.00 0.00 -2.97; Rh 0.00 0.00 2.97; Rh -2.97 0.00 0.00; Rh 0.00 -2.97 0.00; Rh 0.00 2.97 0.00; Rh 2.97 0.00 0.00"}}, "on the Al site": {"solution energy, eV": {"against pure Al": {"r²SCAN": 2.36, "PBEsol": 2.21, "RPBE": 2.03, "optB86b-vdW": 2.11}, "Rh-rich (where Al vacancies cost nothing)": {"r²SCAN": 0.24, "PBEsol": 0.04, "RPBE": 0.14, "optB86b-vdW": 0.08}, "Al-rich (where Rh vacancies cost nothing)": {"r²SCAN": 2.02, "PBEsol": 1.98, "RPBE": 1.73, "optB86b-vdW": 1.82}}, "agreement": "r²SCAN, PBEsol, RPBE and optB86b-vdW put its value against pure Al from 2.03 to 2.36 eV, a spread of 14% of r²SCAN's value.", "in r²SCAN": {"guest's nearest atoms' distances, Å": {"Rh": [2.67, 2.67, 2.67, 2.67, 2.67, 2.67, 2.67, 2.67], "Al": [2.92, 2.92, 2.92, 2.92, 2.92, 2.92]}, "guest's Bader charge, e": -0.8, "guest's Bader volume, Å³": 17.3, "guest's moment, μB": 0.0, "relaxation volume, Å³": 4.4, "those distances in the perfect crystal, Å": {"Rh": [2.58, 2.58, 2.58, 2.58, 2.58, 2.58, 2.58, 2.58], "Al": [2.98, 2.98, 2.98, 2.98, 2.98, 2.98]}, "guest's distance from the site, Å": 0.0, "largest move of a host atom, Å": 0.09, "strain energy of the fixed cell, eV": 0.01, "atoms around the guest (x y z from it, Å)": "Rh -1.54 -1.54 1.54; Rh -1.54 1.54 1.54; Rh -1.54 -1.54 -1.54; Rh 1.54 -1.54 -1.54; Rh -1.54 1.54 -1.54; Rh 1.54 -1.54 1.54; Rh 1.54 1.54 -1.54; Rh 1.54 1.54 1.54; Al 0.00 -2.92 0.00; Al 0.00 0.00 2.92; Al -2.92 0.00 0.00; Al 2.92 0.00 0.00; Al 0.00 0.00 -2.92; Al 0.00 2.92 0.00"}}}, "compared": {"Rh-rich (where Al vacancies cost nothing)": {"lowest of these sites": {"r²SCAN": "Al site", "PBEsol": "Al site", "RPBE": "Al site", "optB86b-vdW": "Al site"}, "each route's highest saddle over the guest on its lowest site, eV": {"by Rh vacancies": {"r²SCAN": 5.3, "PBEsol": 5.75, "RPBE": 4.71, "optB86b-vdW": 5.21}, "by Al vacancies": {"r²SCAN": 2.68, "PBEsol": 2.68, "RPBE": 2.42, "optB86b-vdW": 2.48}}, "lowest of these routes": {"r²SCAN": "by Al vacancies", "PBEsol": "by Al vacancies", "RPBE": "by Al vacancies", "optB86b-vdW": "by Al vacancies"}}, "Al-rich (where Rh vacancies cost nothing)": {"lowest of these sites": {"r²SCAN": "Rh site", "PBEsol": "Rh site", "RPBE": "Rh site", "optB86b-vdW": "Rh site"}, "each route's highest saddle over the guest on its lowest site, or in a pair with a vacancy where that lies lower, eV": {"by Rh vacancies": {"r²SCAN": 3.71, "PBEsol": 3.64, "RPBE": 3.28, "optB86b-vdW": 3.45}, "by Al vacancies": {"r²SCAN": 8.22, "PBEsol": 8.31, "RPBE": 7.34, "optB86b-vdW": 7.65}}, "such a pair's depth under the lowest site, with its vacancy paid for and with no clusters, eV": {"on Rh sites": {"r²SCAN": 0.32, "PBEsol": 0.29, "RPBE": 0.27, "optB86b-vdW": 0.28}}, "lowest of these routes": {"r²SCAN": "by Rh vacancies", "PBEsol": "by Rh vacancies", "RPBE": "by Rh vacancies", "optB86b-vdW": "by Rh vacancies"}}}, "notes_on_the_results": {"doubts": ["The route by Rh vacancies has doubts, which its own record lists.", "The route by Al vacancies has doubts, which its own record lists."]}, "run_times": ["r²SCAN relaxation of the perfect supercell, in our DFT code (108 atoms): 87 s on 16 vCPUs (AMD EPYC).", "r²SCAN single points at the full cutoff, on the fine mesh with a search for lower electronic states, and on the coarse mesh, in our DFT code, 3 runs (108 atoms): 49 to 55 s each on one H100.", "single points in PBEsol, RPBE, optB86b-vdW, in our DFT code, 3 runs (108 atoms): 10 to 16 s each on one H100.", "relaxations of a reference crystal or molecule in each functional, in our DFT code, 8 runs (1 to 2 atoms): 6 to 71 s each on 8 vCPUs (AMD EPYC, AMD EPYC 9755, Intel Xeon).", "a search for single sites' forms with the learned potential PET-OMat-S 1.0, which only proposes structures, 2 runs (108 atoms): 40 to 59 s each on 4 vCPUs (AMD EPYC, Intel Xeon).", "r²SCAN relaxations of one site, in our DFT code, 2 runs (108 atoms): 40 to 55 s each on 8 vCPUs (AMD EPYC 9755)."]}